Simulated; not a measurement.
{"formula": "BaPt2", "space_group": "P6/mmm", "property": "electric field gradients and quadrupole couplings", "method": {"name": "r²SCAN", "program": "dft", "known_error": "These runs use's own PAW data, which differ from the ground state's."}, "notes": ["The gradients are for atoms at rest. Vzz is the tensor's principal value of largest size. A coupling is the size of eQVzz/h, for the isotope's tabulated quadrupole moment Q (Stone, IAEA, INDC(NDS)-0833, 2021).", "Spin–orbit coupling is left out, which can move the gradients at and beside Pt. In our tests it moved some heavy elements' by next to nothing, and Bi's in Bi₂Se₃ by over half.", "We haven't compared a gradient at Pt with measurement, so the known error doesn't cover it."], "caution": "Some of these results are doubtful; see the notes after them.", "values": {"sites": {"Ba": {"Vzz_1e21_V_per_m2": -12.7, "asymmetry": 0.0, "isotope": "137Ba", "quadrupole_coupling_size_MHz": 72.3, "highest_NQR_line_MHz": 36.2}, "Pt": {"Vzz_1e21_V_per_m2": 8.12, "asymmetry": 0.0, "Vzz_axis": "along c"}}}, "structure": {"cell": {"a": 4.419, "c": 4.59}, "sites": [["Ba", "1a", 0, 0, 0], ["Pt", "2d", "1/3", "2/3", 0.5]], "relaxed_in": "r²SCAN", "starting_structure": "a calculated one from the Alexandria database"}, "ground_state": {"method": "r²SCAN", "program": "dft", "energy_above_hull_meV_per_atom": 17, "magnetic_order": "none"}, "notes_on_the_results": {"notes": ["By Löwdin's projections in the DFT code, Pt's d orbitals hold 9.03 electrons, and dxy + dx²−y² − (dxz + dyz)/2 − dz² is −0.35, with z along the axis of Vzz. These counts move charge from anions to cations, so they compare only between sites with like neighbours, and to about 0.03 electron. A positive imbalance makes Vzz more positive, but uneven p orbitals, which aren't counted, often outweigh it.", "The gradient at Pt is what is left of large parts that cancel.", "At Ba, a coarser mesh of k-points may change the gradient by up to a quarter, or by 0.04 × 10²¹ V/m² where it is small.", "The remaining notes are on the crystal's structure and ground state.", "The crystal lies 17 meV per atom above another structure of this formula, one from the Materials Project in space group Fd-3m."]}, "run_times": {"this_property": ["r²SCAN single point with electric field gradients (3 atoms, 15,000 k-points): 82 s on 4 vCPUs (Intel Xeon).", "r²SCAN single point with electric field gradients on a coarser k-mesh as a check (3 atoms, 6,498 k-points): 18 s on 4 vCPUs (Intel Xeon).", "r²SCAN single point (3 atoms, 15×15×15 k-mesh): 23 s on 4 vCPUs (Intel Xeon).", "Together these used 8.2 vCPU-minutes."]}}